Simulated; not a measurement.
{"capacitor": "A film of wurtzite Zn₀.₆₇Mg₀.₃₃O (0001), 8 cation planes thick, at the polar bulk's lattice, between V-ended VN(111) electrodes", "model": "It's a periodic stack at 0 K, which starts as one domain with abrupt, coherent interfaces, though the search may move their outermost anions. One slab of the electrode joins the film's top to the next image's bottom, which shorts the capacitor. The cell's area is 27.2 Å², each plane has 3 of the film's cations, and the electrodes are strained onto it. The alloy is one ordered arrangement, with the same composition in every layer, and its rarer cations in zigzag chains of neighbours across the film, so its gap can differ from a random alloy's. Unless a change is named, the film starts stoichiometric, in whole bilayers. Polarisation is counted from the flat, layered form's, so it points to the metal-polar face.", "method": "Plane-wave PAW DFT in VASP 6.6.1 at 520 eV, with 6 irreducible k-points, Gaussian smearing of 0.15 eV and no spin. For each face the learned potential PET-MAD proposed structures, from a basin-hopping search of the registry and the outermost atoms' places, at one orientation of the electrode. Where it found several low ones, they were ranked by three DFT steps each, in a film of 6 cation planes whose middle was held as in the bulk. The whole stack's atoms and its third cell vector were then relaxed in r²SCAN+rVV10, with PET-MAD proposing the steps. Every other method is a single point on that structure. A barrier is the distance from the Fermi level to the film's band edge, extrapolated to its outermost cations along the straight line of the electrostatic potential at its middle's atoms, whose slope is the field. In a polar (001) fluorite that line is fitted with a tail from each face, which falls to 31% a plane, so its field is the one that the middle would have without the faces' distortions. r²SCAN+rVV10's edges are those of a crystal that repeats the film's middle, on a Γ-centred mesh and without spin–orbit coupling. Each other method's edges are those, moved by its difference from r²SCAN+rVV10 in the bulk. r²SCAN+rVV10, PBEsol, LDA and RPBE, whose gaps are too small, are each self-consistent in the whole stack. The values with HSE06's edges keep r²SCAN+rVV10's potential and Fermi level in the stack. The polarisation is the Berry phase of the crystal that repeats the middle, and the displacement field adds the electrons' response to the film's field, by PBEsol's optical permittivity. A layer's offset is null where it lacks a fifth or more of the bulk's anions. A contact is a pair within 1.2 times the sum of its covalent radii, and isn't a bond where anions lie between two metals.", "known_errors": "These ideal interfaces miss our marks against measured ones, which are rough, oxidised and full of defects. Our 52 barriers with HSE06's edges are a mean of 0.6 eV (28%) off, counting three that we couldn't calculate as wholly wrong, and their changes between electrodes 0.47 eV (94%), with 71% of signs right. In GaN the Fermi level always came out too near the valence band, by up to 1.2 eV. In our own tests, HSE06 in the whole stack differed from its edges alone by a mean of 0.15 eV, and by up to 0.7 (25%). An electrode twice as thick moved two stacks' barriers by up to 0.07 eV (3%), and Quantum ESPRESSO matched VASP's PBEsol barriers to a mean of 0.01 eV (under 1%). The barriers' changes on switching also miss our mark. Eight are a mean of 0.7 eV (130%) from measured ones, which is worse than guessing no change. SrRuO₃'s screening length on BaTiO₃ is 2.1 and 3.4 times two measured ones. An electrode twice as thick moved two stacks' changes by 0.05 eV (14 and 10%). Faces of nearly the same energy can have very different barriers, and the search can miss a lower one. Between HfO₂, Hf₀.₅Zr₀.₅O₂ and ZrO₂ on one electrode, beyond the usual shift between those films, 30% of the barriers differed by over 0.25 eV (14% of their mean), and the worst by 2.5 eV, which can reverse the change on switching. So such a difference may come from the face that was found, and not from the film or electrode.", "numerical_checks": "The relaxation took 21 DFT points, and left a largest force of 0.020 eV/Å. A single point with spin ended with moments of up to 1.17 µB, on V, and an energy 0.345 eV a cell lower. A finer k-mesh moves PBEsol's barriers by up to 0.065 eV (4.0% of its gap), and the voltage across the film from 1.336 to 1.243 V (by 7%). Spin moves r²SCAN+rVV10's barriers by up to 0.034 eV (1.6% of its gap), and the voltage across the film from 1.799 to 1.760 V (by 2%).", "doubts": ["Some of these results are doubtful; see the notes after them."], "the_film's_bulk": {"lattice": "stress-free", "atoms_in_its_cell": 12, "that_cell's_r²SCAN+rVV10_edges_A": [5.607, 5.609, 5.167], "angles_deg": [90.0, 90.0, 120.0], "gaps_eV": {"r²SCAN+rVV10": 2.15, "PBEsol": 1.62, "LDA": 1.66, "RPBE": 1.83, "HSE06": 3.45}, "the_polar_phase's_r²SCAN+rVV10_polarisation_across_the_film_uC_per_cm2": 82.8, "its_PBEsol_optical_permittivity": 4.1}, "the_electrodes": {"crystal": "rock-salt VN", "face": "V-ended VN(111)", "r²SCAN+rVV10_bulk_a_b_c_A": [4.097, 4.097, 4.097], "principal_strains_to_fit_the_film_percent": [-3.2, -3.2], "atomic_planes": 9, "atoms_in_its_first_plane": {"V": 4}}, "on_switching": {"about": "The downward state is the upward one inverted. Each polarity has its own lowest interfaces, so these include any change in their bonding or registry, which a real electrode may not follow. The effective screening length is ε₀ times the barrier's change over the displacement field's, and is negative where that bonding outweighs the imperfect screening.", "either_electrode": {"electron_barrier_with_the_polarisation_pointing_away_less_towards_it_eV": {"r²SCAN+rVV10": -1.8, "PBEsol": -1.34, "LDA": -1.31, "RPBE": -1.5, "the_methods_agree_in_sign": "yes", "PBEsol_on_a_finer_k-mesh": -1.24, "r²SCAN+rVV10_with_spin": -1.76}, "r²SCAN+rVV10_effective_screening_length_A": -0.088}}, "polarised_upwards": {"outcome": "It stays polar, with 105% of the bulk's polarisation across its middle.", "between_the_outermost_cation_planes_A": 17.98, "barriers_at_the_bottom_and_top_eV": {"HSE06's edges on r²SCAN+rVV10's line-up": {"for_electrons": [-0.86, 0.94], "for_holes": [4.28, 2.48]}, "r²SCAN+rVV10": {"for_electrons": [-1.25, 0.55], "for_holes": [3.36, 1.56]}, "PBEsol": {"for_electrons": [-1.22, 0.11], "for_holes": [2.81, 1.48]}, "LDA": {"for_electrons": [-1.2, 0.11], "for_holes": [2.83, 1.52]}, "RPBE": {"for_electrons": [-1.18, 0.32], "for_holes": [2.98, 1.48]}, "PBEsol_on_a_finer_k-mesh": {"for_electrons": [-1.16, 0.09], "for_holes": [2.75, 1.5]}, "r²SCAN+rVV10_with_spin": {"for_electrons": [-1.22, 0.54], "for_holes": [3.33, 1.57]}}, "upward_field_in_the_film_MV_per_cm": {"r²SCAN+rVV10": 10.0, "PBEsol": 7.4, "LDA": 7.3, "RPBE": 8.4}, "r²SCAN+rVV10_in_the_middle": {"upward_polarisation_of_its_structure_at_no_field_uC_per_cm2": 87.3, "upward_displacement_field_uC_per_cm2": 91.0, "strain_across_the_film_percent": 0.5}, "r²SCAN+rVV10_cation_planes_from_the_bottom": {"height_A": [0.0, 2.62, 5.22, 7.82, 10.41, 13.01, 15.67, 17.98], "cations'_offset_above_their_layer's_anions_A": [1.1, 0.7, 0.66, 0.64, 0.64, 0.64, 0.71, -1.49], "that_offset_in_the_bulk_A": [0.61, 0.61, 0.61, 0.61, 0.61, 0.61, 0.61, 0.61], "states_at_the_Fermi_level_per_eV_and_cation": [0.1, 0.018, 0.0029, 0.00053, 0.00031, 0.0035, 0.04, 0.076], "cations'_mean_Bader_charge_e": [1.02, 1.36, 1.4, 1.4, 1.4, 1.4, 1.03, 0.51]}, "r²SCAN+rVV10_interfaces": {"bottom": {"outermost_cations_to_the_electrode's_first_plane_A": 2.43, "that_plane's_buckling_A": 0.03, "outermost_non-metals'_heights_beyond_those_cations_A": {"O": [1.09, 1.1, 1.1]}, "contacts_from_the_film_to_the_electrode": [{"pair": "O–V", "per_nm2": 33.0, "shortest_and_mean_A": [2.08, 2.09]}, {"pair": "Zn–V", "per_nm2": 14.7, "shortest_and_mean_A": [2.61, 2.72]}, {"pair": "Mg–V", "per_nm2": 11.0, "shortest_and_mean_A": [2.93, 2.94]}], "this_face_has_reacted": "The electrode took 3 of the film's O in each cell, against 3 of its cations in a plane.", "Bader_charge_of_the_electrode's_nearer_half_e_per_nm2": 8.86, "outermost_non-metals'_mean_Bader_charges_e": {"O": -1.38}, "search": "PET-MAD relaxed 192 structures, and DFT tried 3. In J/m² over the chosen one they had 0.00, 0.10, 0.25 in r²SCAN+rVV10, roughly, and 0.00, 0.09, 0.26 on PET-MAD."}, "top": {"outermost_cations_to_the_electrode's_first_plane_A": 2.72, "that_plane's_buckling_A": 0.06, "outermost_non-metals'_heights_beyond_those_cations_A": {"O": [1.46, 1.49, 1.51]}, "contacts_from_the_film_to_the_electrode": [{"pair": "O–V", "per_nm2": 33.0, "shortest_and_mean_A": [1.98, 2.03]}, {"pair": "Mg–V", "per_nm2": 11.0, "shortest_and_mean_A": [2.96, 2.99]}, {"pair": "Zn–V", "per_nm2": 11.0, "shortest_and_mean_A": [3.01, 3.05]}], "the_film_is_reconstructed_here": "Its last bilayer has flipped over, with O outside its cations, and its outermost cations lie up to 1.7 Å from the bulk's sites.", "this_face_has_reacted": "The electrode took 3 of the film's O in each cell, against 3 of its cations in a plane.", "Bader_charge_of_the_electrode's_nearer_half_e_per_nm2": 9.34, "outermost_non-metals'_mean_Bader_charges_e": {"O": -1.33}, "search": "PET-MAD relaxed 192 structures, and DFT tried 4. In J/m² over the chosen one they had 0.23, 0.22, 0.25, 0.00 in r²SCAN+rVV10, roughly, and -0.09, -0.08, -0.02, 0.00 on PET-MAD."}}, "r²SCAN+rVV10_structure": {"formula": "O24Mg8Zn16V20N16", "cell_A": [[5.607, 0.0, 0.0], [-2.804, 4.858, 0.0], [-0.56, 2.632, 33.075]], "atoms_x_y_z_A": "N 1.37 2.38 -6.29; N -0.03 4.81 -6.28; N 4.19 2.39 -6.10; N 2.79 4.82 -6.06; V 0.08 3.25 -5.02; V 1.51 0.85 -5.00; V 2.70 3.11 -4.97; V 4.08 0.74 -4.97; N -1.39 4.02 -3.66; N 0.01 1.60 -3.66; N 1.39 4.01 -3.64; N 2.80 1.59 -3.58; V -0.01 3.20 -2.45; V 1.39 0.77 -2.43; V 4.23 0.78 -2.42; V 2.82 3.23 -2.42; O -1.39 4.02 -1.10; O 0.01 1.59 -1.10; O 1.41 4.02 -1.09; Zn 2.82 1.60 -0.20; Mg 2.80 4.83 0.04; Zn 0.01 3.20 0.16; O 2.81 1.60 1.77; O -2.75 4.86 1.95; O 0.01 3.26 2.04; Zn 4.65 1.60 2.61; Zn 1.94 3.21 2.61; Mg 1.90 0.05 2.64; O 4.67 1.61 4.56; O 1.89 3.25 4.56; O 1.86 0.02 4.58; Zn 0.00 3.24 5.20; Mg 0.00 0.01 5.23; Zn 2.81 1.63 5.25; O 0.00 3.25 7.16; O 0.02 0.00 7.17; O 2.80 1.61 7.20; Zn -0.92 1.62 7.81; Zn 1.87 3.25 7.81; Mg -0.93 4.85 7.83; O 4.67 1.60 9.77; O 1.86 3.25 9.77; O -0.97 4.85 9.78; Zn 2.79 1.62 10.39; Zn -0.01 3.23 10.40; Mg 2.78 4.85 10.44; O -0.01 3.25 12.35; O 2.79 1.63 12.35; O 0.01 0.00 12.40; Mg 1.89 0.01 12.99; Zn 4.65 1.64 13.01; Zn 1.85 3.22 13.01; O 1.88 0.02 14.95; O 4.62 1.63 14.96; O 1.82 3.23 14.98; Mg 5.60 0.01 15.47; Zn -0.03 3.24 15.74; Zn 2.75 1.63 15.80; Zn -1.61 2.93 17.75; Zn 0.92 1.79 18.00; Mg 3.46 0.04 18.17; O -0.74 4.13 19.44; O 3.52 1.68 19.47; O 2.02 4.15 19.48; V 2.08 0.90 20.67; V 3.44 3.33 20.68; V 0.67 3.34 20.69; V 4.84 0.87 20.73; N 0.67 1.71 21.82; N -0.75 4.13 21.87; N 2.08 4.13 21.96; N 3.47 1.71 21.96; V 0.87 0.21 23.19; V -0.53 2.64 23.19; V 1.98 2.46 23.23; V 3.38 0.03 23.24; N 3.54 3.36 24.28; N 4.94 0.93 24.28; N 2.18 0.95 24.55; N 0.79 3.38 24.55; V 2.33 4.28 25.59; V 3.74 1.85 25.60; V -0.74 4.09 25.69; V 0.64 1.69 25.69"}}, "notes_on_the_results": {"doubts": ["In this stack, the bottom electrode's plane 1, counted from the film, slid over the next by 1.6 Å, out of its crystal's stacking.", "In this stack, the bottom face reacted in the search and isn't abrupt, as the electrode took 3 of the film's O in each cell, against 3 of its cations in a plane.", "In this stack, the top face reacted in the search and isn't abrupt, as the electrode took 3 of the film's O in each cell, against 3 of its cations in a plane.", "In this stack, in r²SCAN+rVV10 a band edge at a face is past the Fermi level, so carriers have spilled into the film. "]}, "run_times": ["r²SCAN+rVV10 relaxation of the film's bulk crystal in VASP (12 atoms): 1,563 s on 32 vCPUs (AMD EPYC).", "r²SCAN+rVV10, PBEsol, LDA, RPBE, TASK band edges of the film's bulk crystal in VASP (12 atoms): 233 s on 32 vCPUs (AMD EPYC).", "HSE06 band edges of the film's bulk crystal in VASP (12 atoms): 1,247 s on 32 vCPUs (AMD EPYC).", "r²SCAN+rVV10 Berry phases and PBEsol optical permittivity of the film's bulk crystal in VASP (12 atoms): 594 s on 32 vCPUs (AMD EPYC).", "r²SCAN+rVV10 relaxation of an electrode's bulk crystal in VASP (8 atoms): 736 s on 16 vCPUs (AMD EPYC).", "search for an interface's structure with the learned potential PET-MAD, 2 runs (60 atoms): 261 to 464 s each on 32 vCPUs (AMD EPYC, Intel Xeon).", "first relaxation of a capacitor with the learned potential PET-MAD, 7 runs (72 to 84 atoms): 12 to 43 s each on 8 vCPUs (AMD EPYC).", "r²SCAN+rVV10 relaxation of a capacitor in VASP, with steps from PET-MAD, 9 runs (72 to 84 atoms): 1,316 to 4,326 s each on 32 vCPUs (AMD EPYC, Intel Xeon).", "r²SCAN+rVV10 single point of a capacitor in VASP, with Bader charges by critic2 (84 atoms): 813 s on 32 vCPUs (Intel Xeon).", "PBEsol, LDA, RPBE single points of a capacitor in VASP (84 atoms): 897 s on 32 vCPUs (AMD EPYC).", "PBEsol single point of a capacitor in VASP (84 atoms): 799 s on 32 vCPUs (AMD EPYC).", "r²SCAN+rVV10 single point of a capacitor with spin in VASP (84 atoms): 3,310 s on 32 vCPUs (AMD EPYC).", "r²SCAN+rVV10 band edges and Berry phase of a crystal that repeats the film's middle in VASP (12 atoms): 103 s on 32 vCPUs (AMD EPYC)."]}